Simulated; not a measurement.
{"formula": "CaGa2As2", "space_group": "R-3m", "property": "point defect", "of": {"defect": "P on As's site"}, "method": {"name": "r²SCAN supercell at one k-point, searched from several starting structures in PBEsol, corrected for its size, and set against HSE06's band edges", "program": "VASP 6.6.1, with our DFT code for the band edges and the permittivity, and pydefect 0.10.1 for the correction", "known_error": "This sort of defect wasn't checked systematically, but donors' levels deeper than 0.1 eV were 0.4 eV from measured ones on average, and anion vacancies' 0.6 eV; formation energies were 0.5 eV off for Schottky and Frenkel pairs, nearly all in halides, and a like calculation of neutral oxygen vacancies was 0.8 eV off."}, "notes": ["Charges from +2 to −2 were calculated, in a supercell of 50 atoms whose images lie 10.3 Å apart. There, at one mean-value k-point, away from Γ, VASP relaxed 15 defect structures with PBEsol, and then, with r²SCAN, the best at each charge that the defect held. A relaxation stops, often at its first step in the second functional, once it is predicted to gain under 4 meV more in the first or 8 meV in the second, and that gain is counted. One that runs out of steps may have up to 50 meV left. The size correction (after Kumagai and Oba) uses a static permittivity of 16.5 to 19.5 by axis, from our DFT code's perturbation theory with r²SCAN. That functional gives this crystal a direct gap of only 0.23 eV, so the permittivity is a rough one, from a coarse k-mesh that avoids the points of high symmetry.", "An electron that might trap itself beside it wasn't sought. Only the nearest neighbours are listed, so longer bonds may be left out."], "caution": "Some of these results are doubtful; see the notes after them.", "structure": {"cell": {"a": 3.987, "c": 24.966}, "sites": [["Ca", "3a", 0, 0, 0], ["Ga", "6c", 0, 0, 0.4513], ["As", "6c", 0, 0, 0.2564]], "relaxed_in": "r²SCAN", "starting_structure": "a calculated one from the Materials Project"}, "values": {"host_band_gap_eV": 0.4, "stable_charges": [0], "transition_levels": [], "formation_energy_with_fermi_level_at_valence_band_top_eV": {"0": 0.05}, "formation_energy_with_fermi_level_in_mid_gap_eV": 0.05, "growth_for_these_energies": {"favours_the_defect": "most", "chemical_potentials_from_elements_at_0_K_eV": {"P": -0.88, "As": -0.78}, "in_equilibrium_with": ["solid CaGa₂P₂ from the Materials Project"]}}, "ground_state": {"method": "r²SCAN", "program": "our DFT code", "energy_above_hull_meV_per_atom": 0, "magnetic_order": "none"}, "notes_on_the_results": {"notes": ["Aligned by the mean electrostatic potential, HSE06's valence-band top lies 0.09 eV below r²SCAN's, and its conduction-band bottom 0.14 eV above r²SCAN's, whose gap is 0.17 eV with the supercell's settings. Unless it is said below, a deep level stays put while those edges move, so its depth changes by that edge's shift.", "The defect is neutral at every Fermi level, with no level in the gap.", "At a charge of 0, it has 3 Ga at 2.45 Å and 3 Ca at 2.96 Å, where As had 3 Ga at 2.52 Å and 3 Ca at 3.00 Å.", "Another form of this crystal is 2 meV per atom lower, so this one may be unstable to a distortion that this supercell can't hold.", "The remaining notes are on the crystal's structure and ground state.", "In r²SCAN, a gap as narrow as this crystal's is often half the real one, or less."]}, "run_times": {"this_property": ["Our DFT code, r²SCAN single point (5 atoms, 100 k-points): 5 s on 4 vCPUs (Intel Xeon 6975P-C).", "Our DFT code, HSE06 single point with band energies, 2 runs (5 atoms, 196 k-points, bands at 3 k-points): 32 to 47 s each on 16 vCPUs (AMD EPYC).", "Our DFT code, r²SCAN single point with band energies (5 atoms, 200 k-points, bands at 4 k-points): 8 s on 4 vCPUs (AMD EPYC 9R45).", "Our DFT code, r²SCAN DFPT permittivity and Born charges with their ground state (5 atoms, 100 k-points): 3.2 min on 4 vCPUs (Intel Xeon 6975P-C).", "Our DFT code, r²SCAN DFPT Γ-point phonons with their ground state (5 atoms, 100 k-points): 12 min on 4 vCPUs (AMD EPYC 7R32).", "pydefect, finite-size charge corrections, 12 runs: 2 to 3 s each on 4 vCPUs (AMD EPYC), summing to 35 s.", "Its runs, timed or not, include those on the perfect crystal, and any on an element, but not those behind its hull of competing phases."]}}